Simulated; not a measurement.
{"formula": "MoAlB4", "space_group": "Immm", "property": "relaxed structure and formation energy", "method": {"name": "r²SCAN", "program": "dft", "known_error": "On alloys and other crystals with few anions or none in our tests, it missed measured formation enthalpies by 0.05 eV per atom and volumes by 1.5% on average. Its competing phases and elements may have used any of our builds. Put on one zero, their energies agreed within 0.13 meV per atom in nine of ten, but about one magnetic run in fifty ended in another state."}, "notes": ["A learned potential took the relaxation's first steps, and DFT finished it. No distortion of lower symmetry was looked for, except any that an order of spins or orbitals brings, so the crystal may be unstable against one.", "The hull is built from a list of measured and predicted phases of these elements, in the same method. Most of those were relaxed by a learned potential and then loosely by DFT, which in a few left the potential's cell as it was.", "In our tests the cohesive energies of 22 transition metals missed by 0.4 eV per atom on average, and a compound carries its elements' errors in proportion.", "The states at the Fermi level are averaged over about 0.1 eV.", "The formation energy is relative to bcc Mo, fcc Al and α-rhombohedral B.", "Our list of phases has no other structure of this formula, so none was compared."], "structure": {"cell": {"a": 2.973, "b": 5.14, "c": 6.715}, "sites": [["Mo", "2a", 0, 0, 0], ["Al", "2c", 0.5, 0.5, 0], ["B", "8l", 0, 0.3361, 0.2448]], "relaxed_in": "r²SCAN", "before_relaxation": {"source": "a calculated one from the Open Quantum Materials Database", "space_group": "Immm", "cell": {"a": 2.983, "b": 5.165, "c": 6.73}, "sites": [["Mo", "2a", 0, 0, 0], ["Al", "2c", 0.5, 0.5, 0], ["B", "8l", 0, 0.336, 0.2443]]}}, "values": {"formation_energy_eV_per_atom": -0.215, "energy_above_hull_meV_per_atom": 43, "cohesive_energy_eV_per_atom": 5.88, "band_gap_eV": 0.0, "states_at_fermi_level_per_eV_per_atom": 0.27, "unenhanced_sommerfeld_coefficient_mJ_per_K2_per_mol_of_atoms": 0.64, "density_g_per_cm3": 5.38, "volume_Å3_per_atom": 8.55, "magnetic_order": "none", "dimensions_of_bonding": 3, "is_polar": false, "nearest_neighbours_Å": {"B–B": 1.69, "Al–B": 2.37, "Mo–B": 2.38}, "neighbours": {"Mo": "12 B (4 at 2.38 and 8 at 2.42 Å), 4 Al at 2.97 Å and 2 Mo at 2.97 Å", "Al": "12 B (8 at 2.37 and 4 at 2.43 Å), 4 Mo at 2.97 Å and 2 Al at 2.97 Å", "B": "3 B (1 at 1.69 and 2 at 1.73 Å), 3 Al (2 at 2.37 and 1 at 2.43 Å) and 3 Mo (1 at 2.38 and 2 at 2.42 Å)"}, "lowest_mixture_of_other_formulas": [{"formula": "Al23B50", "space_group": "P-1", "share_of_atoms": 0.5, "formation_energy_eV_per_atom": -0.065, "structure_is_from": "the Materials Project"}, {"formula": "MoB2", "space_group": "R-3m", "share_of_atoms": 0.473, "formation_energy_eV_per_atom": -0.449, "structure_is_from": "the Materials Project"}, {"formula": "MoAlB", "space_group": "Cmcm", "share_of_atoms": 0.027, "formation_energy_eV_per_atom": -0.483, "structure_is_from": "the Materials Project"}], "energy_above_that_mixture_meV_per_atom": 43}, "notes_on_the_results": {"notes": ["No lower state came from starting with parallel or opposed spins."]}, "run_times": {"relaxation_and_ground_state": ["The learned potential PET-MAD, first guess at the structure, which DFT may not use (6 atoms): 12 s on 4 vCPUs (AMD EPYC).", "r²SCAN single point, 7 runs: from 6 s (6 atoms, 192 k-points, spin-polarised) to 9 s (12 atoms, 360 k-points, spin-polarised, light settings) on 4 vCPUs (AMD EPYC), summing to 53 s.", "r²SCAN single point, 3 runs (12 atoms, spin-polarised, light settings): from 3 s (360 k-points) to 5 s (384 k-points) on 16 vCPUs (AMD EPYC), summing to 12 s.", "r²SCAN relaxation (6 atoms, 800 k-points, 7 steps): 13 s on 4 vCPUs (AMD EPYC).", "r²SCAN relaxation (6 atoms, 1,728 k-points, 7 steps): 8 s on 16 vCPUs (AMD EPYC).", "r²SCAN single point with band energies (6 atoms, 864 k-points, bands at 645 k-points): 6 s on 16 vCPUs (AMD EPYC).", "Together these used 12 vCPU-minutes."]}}